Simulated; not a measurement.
{"formula": "Sc2SiS", "space_group": "R-3m", "property": "relaxed structure and formation energy", "method": {"name": "r²SCAN", "program": "dft", "known_error": "On compounds other than oxides and halides in our tests, it missed measured formation enthalpies by 0.06 eV per atom and volumes by 1.6% on average. Its competing phases and elements may have used any of our builds. Put on one zero, their energies agreed within 0.13 meV per atom in nine of ten, but about one magnetic run in fifty ended in another state."}, "notes": ["A learned potential took the relaxation's first steps, and DFT finished it. No distortion of lower symmetry was looked for, except any that an order of spins or orbitals brings, so the crystal may be unstable against one.", "The hull is built from a list of measured and predicted phases of these elements, in the same method. Most of those were relaxed by a learned potential and then loosely by DFT, which in a few left the potential's cell as it was.", "In our tests the cohesive energies of 22 transition metals missed by 0.4 eV per atom on average, and a compound carries its elements' errors in proportion.", "The states at the Fermi level are averaged over about 0.1 eV.", "The formation energy is relative to hcp Sc (ferromagnetic in r²SCAN, unlike the real metal; the moments lower that metal by about 40 meV per Sc atom), diamond Si and orthorhombic S₈."], "values": {"formation_energy_eV_per_atom": -1.421, "energy_above_hull_meV_per_atom": 81, "cohesive_energy_eV_per_atom": 5.34, "band_gap_eV": 0.0, "states_at_fermi_level_per_eV_per_atom": 0.24, "unenhanced_sommerfeld_coefficient_mJ_per_K2_per_mol_of_atoms": 0.55, "density_g_per_cm3": 3.24, "volume_Å3_per_atom": 19.2, "magnetic_order": "none", "dimensions_of_bonding": 3, "is_polar": false, "nearest_neighbours_Å": {"Sc–S": 2.68, "Sc–Si": 2.68}, "neighbours": {"Sc": "3 Si at 2.68 Å and 3 S at 2.68 Å", "Si": "6 Sc at 2.68 Å [octahedron]", "S": "6 Sc at 2.68 Å [SSc₆ octahedron]"}, "shortest_distances_of_other_pairs_Å": {"Sc–Sc": 3.75, "Si–Si": 3.75}, "lowest_mixture_of_other_formulas": [{"formula": "Sc4SiS3", "space_group": "I4/mmm", "share_of_atoms": 0.667, "formation_energy_eV_per_atom": -1.817, "structure_is_by_analogy": true}, {"formula": "ScSi", "space_group": "Cmcm", "share_of_atoms": 0.333, "formation_energy_eV_per_atom": -0.87, "structure_is_from": "the Materials Project"}], "energy_above_that_mixture_meV_per_atom": 81}, "structure": {"cell": {"a": 3.747, "c": 18.954}, "sites": [["Sc", "6c", 0, 0, 0.2502], ["Si", "3a", 0, 0, 0], ["S", "3b", 0, 0, 0.5]], "relaxed_in": "r²SCAN", "before_relaxation": {"source": "a guess, made by putting other elements into a known structure and scaling its cell", "space_group": "R-3m", "cell": {"a": 3.758, "c": 18.96}, "sites": [["Sc", "6c", 0, 0, 0.2488], ["Si", "3a", 0, 0, 0], ["S", "3b", 0, 0, 0.5]]}}, "notes_on_the_results": {"notes": ["Through its 3 S, Sc shares edges with 3 Sc, and corners with 9 Sc (Sc–S–Sc 89 to 180°). That count leaves out Si.", "Another structure of this formula, one from Alexandria in space group Cmcm, lies 80 meV per atom below the crystal. That structure has a formation energy of −1.501 eV per atom and 17.9 Å³ per atom, and is listed with 8 atoms in its primitive cell. On its own mesh of k-points, that structure's gap is zero in r²SCAN.", "No lower state came from starting with parallel spins.", "Its electrons could fill whole bands, but these overlap the next by at least 1.18 eV."]}, "run_times": {"relaxation_and_ground_state": ["The learned potential PET-MAD, first guess at the structure, which DFT may not use (4 atoms): 13 s on 4 vCPUs (AMD EPYC).", "r²SCAN single point, 4 runs (4 atoms): from 6 s (500 k-points, light settings) to 9 s (500 k-points, spin-polarised, light settings) on 4 vCPUs (AMD EPYC), summing to 31 s.", "r²SCAN relaxation (4 atoms, 500 k-points, 5 steps): 10 s on 4 vCPUs (AMD EPYC).", "r²SCAN relaxation (4 atoms, 2,916 k-points, 4 steps): 8 s on 16 vCPUs (AMD EPYC).", "r²SCAN single point with band energies (4 atoms, 784 k-points, bands at 300 k-points): 14 s on 4 vCPUs (AMD EPYC).", "Together these used 6.7 vCPU-minutes."]}}